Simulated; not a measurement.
{"formula": "VO2F", "space_group": "Pnma", "property": "dielectric response", "method": {"name": "r²SCAN perturbation theory for the field, and r²SCAN+rVV10 finite displacements for the vibrations, at 0 K", "program": "dft", "known_error": "In our tests against measurements, in r²SCAN, electronic permittivities under 5, in transition metals' compounds, were typically 10% off (4 crystals), and static ones under 20 were 4% off (85, mostly measured at room temperature)."}, "notes": ["The indices and the reflectance, at normal incidence, hold well below the gap and above the vibrations, and the polarisability is by Clausius and Mossotti's relation. A single permittivity is a mean over directions, and the single index and the reflectance follow from the mean electronic permittivity. The principal indices are listed lowest first, and the birefringence is their spread.", "Tensors have x along a and y in the plane of a and b, and a Born tensor is that of the atom at its site's listed position, with a row for each direction of the field. An element's sites are numbered in the structure's order.", "The listed frequencies are harmonic, at Γ and transverse, with each degenerate set given once. Stability away from Γ wasn't calculated.", "The remaining notes are on the crystal's structure and ground state.", "In our tests on thirteen oxides of pentavalent V, the gap in r²SCAN was from 13% narrower than the measured one to 30% wider, and more often wider."], "values": {"static_permittivity": 11.7, "electronic_permittivity": 4.1, "ionic_permittivity": 7.65, "refractive_index": 2.03, "principal_refractive_indices": [1.853, 1.925, 2.274], "birefringence": 0.421, "reflectance_below_the_gap": 0.115, "electronic_polarisability_Å3_per_formula_unit": 5.7, "static_permittivity_tensor": [[5.34, 0, 0], [0, 24.9, 0], [0, 0, 4.98]], "electronic_permittivity_tensor": [[3.43, 0, 0], [0, 5.17, 0], [0, 0, 3.7]], "born_charges_e": [{"site": "V", "mean": 4.68, "tensor": [[3.88, 0, 0.12], [0, 6.33, 0], [-0.19, 0, 3.84]]}, {"site": "O1", "mean": -1.15, "tensor": [[-0.42, 0, -0.16], [0, -0.59, 0], [0.09, 0, -2.44]]}, {"site": "O2", "mean": -2.46, "tensor": [[-1.46, 0, 0.36], [0, -5.07, 0], [0.3, 0, -0.84]]}, {"site": "F", "mean": -1.08, "tensor": [[-2.0, 0, 0.48], [0, -0.67, 0], [0.5, 0, -0.55]]}], "infrared_active_frequencies_cm-1": [54, 66, 149, 170, 208, 287, 307, 319, 396, 397, 488, 548, 588, 708, 792, 1030, 1034], "permittivity_that_each_adds": [0.01, 0.01, 2.81, 0.05, 0.01, 0.72, 0.01, 0.01, 0.08, 0.03, 3.06, 0.32, 0.07, 0.26, 0.01, 0.2, 0.0], "other_optical_frequencies_cm-1": [57, 103, 128, 141, 147, 158, 185, 195, 199, 204, 219, 229, 289, 298, 298, 325, 328, 378, 387, 489, 518, 519, 701, 701, 771, 792, 1047, 1052], "highest_polar_longitudinal_frequency_cm-1": 1115}, "structure": {"cell": {"a": 12.562, "b": 3.554, "c": 4.208}, "sites": [["V", "4c", 0.0924, 0.25, 0.1109], ["O", "4c", 0.0927, 0.25, 0.484], ["O", "4c", 0.4373, 0.25, 0.5027], ["F", "4c", 0.2253, 0.25, 0.0048]], "relaxed_in": "r²SCAN+rVV10", "starting_structure": "a calculated one from the Materials Project"}, "ground_state": {"method": "r²SCAN+rVV10", "program": "dft", "energy_above_hull_meV_per_atom": 8, "magnetic_order": "none"}, "notes_on_the_results": {"notes": ["Of the 7.65 that the ions add to the mean permittivity, 3.06 comes from the vibration at 488 cm⁻¹ (kinetic energy 84% O and 14% V), 2.81 from that at 149 cm⁻¹ (79% F and 17% V) and 0.72 from that at 287 cm⁻¹ (80% O and 20% V). The polar vibrations' mean frequency, weighted by what each adds and taken over inverse squares, is 223 cm⁻¹.", "The lowest optical vibration's kinetic energy is 55% V and 37% O, and the highest one's 76% O and 24% V.", "The structure's symmetry forbids piezoelectricity.", "The remaining notes are on the crystal's structure and ground state.", "Another structure of this formula, one from the Materials Project in space group Cc, lies 8 meV per atom below the crystal."]}, "run_times": {"this_property": ["r²SCAN+rVV10 finite-difference Γ-point phonons with their ground state (16 atoms, 100 k-points): 2.5 min on 16 vCPUs (Intel Xeon).", "r²SCAN DFPT permittivity and Born charges with their ground state (16 atoms, 100 k-points, further k-points of its own for the field's response): 22 s on 16 vCPUs (Intel Xeon).", "Together these used 46 vCPU-minutes."]}}